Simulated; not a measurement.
{"title": "an adsorbed RuF₃ taking F from the terrace, and leaving as RuF₄, on RuAl(110) with 1 F on the cell's terrace", "sort": "a metal adatom's uptake of a ligand, and its desorption", "process": "chemical etching, by neutral molecules or atoms in a vacuum, with no ions, light or solvent", "equation": "*RuF₃ + *F → RuF₄(g)", "notation": "A star marks an atom or group that is bound to the metal, and (g) one molecule in the gas. The adatom is written with every ligand that touches it, whether or not that also touches the terrace.", "surface": "RuAl(110), with one Ru adatom as *RuF₃, and 1 further F on the terrace in each cell (1.0 per nm²). A learned potential relaxed 240 arrangements, and DFT 3 of the lowest that have just those ligands on the adatom, a further F near it and a whole terrace. The lowest that kept those ligands and the terrace in DFT is used, and another form may be lower.", "series": [{"series": "A metal's adatom takes a ligand from the terrace and desorbs (the element that it takes: F; the atoms of that element that it already has: 3; its other ligands, which are O atoms: 0; the atoms of that element on the cell's terrace: 1)", "what_changes": "the metal and its face", "here": "Ru on RuAl(110)"}, {"series": "A metal's adatom takes a ligand from the terrace and desorbs (the metal and its face: Ru on RuAl(110); the atoms of that element that it already has: 3; its other ligands, which are O atoms: 0; the atoms of that element on the cell's terrace: 1)", "what_changes": "the element that it takes", "here": "F"}, {"series": "A metal's adatom takes a ligand from the terrace and desorbs (the metal and its face: Ru on RuAl(110); the element that it takes: F; its other ligands, which are O atoms: 0; the atoms of that element on the cell's terrace: 1)", "what_changes": "the atoms of that element that it already has", "here": 3}, {"series": "A metal's adatom takes a ligand from the terrace and desorbs (the metal and its face: Ru on RuAl(110); the element that it takes: F; the atoms of that element that it already has: 3; its other ligands, which are O atoms: 0)", "what_changes": "the atoms of that element on the cell's terrace", "here": 1}], "method": {"slab": "The slab was cut from the bulk crystal, with 4 atomic layers. The lowest 2 are held at the bulk's places. For this record DFT relaxed all but the 32 held atoms of the slab's 69 (Al₃₂Ru₃₃F₄), in a periodic cell of 11.91 by 10.31 Å at 125° (1.00 nm²) that is 22.5 Å high.", "dft": "Plane-wave PAW DFT, with a cutoff of 570 eV (around which the plane waves fade out), a 3×3 mesh of k-points centred on Γ, Gaussian smearing of 0.2 eV and a dipole correction. Each gas is one molecule in a box, at the same cutoff. Structures were converged on r²SCAN+rVV10's own forces, to 0.03 eV/Å unless a doubt says otherwise, by our optimiser, in which a learned potential only chooses the next point. Each energy is then a single point with a search for lower electronic states, magnetic ones included. The values in rev-vdW-DF2 and RPBE are such single points on r²SCAN+rVV10's structures, and not those methods' own minima or saddles. RPBE has no dispersion term, so can put a state that dispersion binds, as it does a large adsorbed molecule, far too high.", "search": "Paths were searched with the potential PET-MAD (PET-MAD-S 1.6, learned from r²SCAN without spin), with D3(BJ) added. From 2 choices of reacting atoms it relaxed 94 poses with the bonds half made, tried to climb from 1 of them to saddles, and drove the bonds from 10 other starts, and found 8 paths, repeats included. The choices were of these sorts: with F pulled along the terrace; with F pulled off the terrace. 3 of the lowest paths were then tried in DFT. The record gives the lowest, preferring those without side reactions. Each saddle has a negative curvature in DFT, and was followed down on both sides. A lower path, or another reaction altogether, may exist. Beside those counts, a second search from 20 new starts, with another learned potential, offered DFT one further path. The path that is given came from it. A further search with the first potential set a terrace's F down all around the group, and pulled it in from 1 place where it came to rest. That gave no path, or none that looked clearly better, for DFT to follow. The path leaves out a move of over 1 Å on the terrace. So a learned potential tried 230 hops, turns and uptakes, in search of a whole route, with any minima that the terrace's symmetry or an exchange of like atoms relates taken as one. DFT sized 2 routes, by a few steps of relaxation at new minima, and across the proposed modes of new saddles.", "zero_point_terms": "They are harmonic, from the vibrations of 9 atoms at and around the reacting bonds, with all the others held."}, "known_errors": ["This sort of step hasn't been checked against measurements. In a related check of 14 measured bonds of H, O, Cl and I atoms to metals, r²SCAN+rVV10 overbound by a mean 12% (28% in the four with a halogen), where RPBE erred by 5%.", "In 25 such steps whose site and path were searched again, from other seeds and harder, the barrier moved by a mean 0.09 eV (16%). It fell by 0.1 to 0.2 eV in four, and rose by 0.1 to 0.5 eV in six. ", "Energies are electronic ones, extrapolated to no smearing, with no zero-point, thermal or entropy terms and no spin–orbit coupling. They hold for this slab and coverage, and the slab's size wasn't varied for this case.", "The adatom stands for one that a step edge, an ion or earlier etching has supplied, and the cost of making it isn't included. Real metals often etch through a thicker reacted layer, or as dimers and trimers, which weren't calculated."], "doubts": ["The leaving molecule has an open shell, for which semilocal DFT without spin–orbit coupling is less sure. That bears only on the energies to the gas.", "Some of these results are doubtful; see the notes after them."], "reacting_bonds": {"mechanism_searched": "The adatom binds one more F, which may also stay bound to the terrace. The path ends at the adsorbed RuF₄, if that has a minimum, and the desorption is then given only as an energy.", "bonds_to_form": ["Ru65–F69"], "bonds_free_to_break_or_stay": ["Al64–F69", "Ru56–F69"]}, "outcome": "One saddle was found on the path. The step's largest rise is from the surface before the step to the products apart. The barrier counts from before a move of 1.6 Å to the path's start, whose own saddle wasn't located. At the path's end the new ligand is on 1 terrace atom.", "values": [{"quantity": "barrier", "definition": "The energy of the saddle less that of the surface before the step. The path itself starts 0.18 eV above the latter, and no saddle between those two was converged.", "eV": {"r²SCAN+rVV10": 1.23, "rev-vdW-DF2": 1.15, "RPBE": 1.04}, "agreement": "The slab's 2 methods with dispersion span 0.08 eV, or 7% of r²SCAN+rVV10's value.", "zero_point_term_to_add_eV": {"r²SCAN+rVV10": -0.03}}, {"quantity": "reverse barrier", "definition": "The energy of the saddle less that of the path's end.", "eV": {"r²SCAN+rVV10": 0.16, "rev-vdW-DF2": 0.14, "RPBE": 0.13}, "agreement": "The slab's 2 methods with dispersion span 0.02 eV, or 12% of r²SCAN+rVV10's value.", "zero_point_term_to_add_eV": {"r²SCAN+rVV10": -0.02}}, {"quantity": "largest rise", "definition": "Each method's own largest rise from one state to a later one, between the reactants and the products, among the states that it calculated. In r²SCAN+rVV10 it's from the surface before the step to the products apart.", "eV": {"r²SCAN+rVV10": 5.69, "rev-vdW-DF2": 5.72, "RPBE": 4.12}, "agreement": "The slab's 2 methods with dispersion span 0.03 eV, or 1% of r²SCAN+rVV10's value.", "zero_point_term_to_add_eV": {"r²SCAN+rVV10": -0.04}}, {"quantity": "reaction energy", "definition": "The energy of the products apart less that of the surface before the step. It's negative where the step releases energy. The surface after was relaxed from this path's end, and may not be in its lowest form.", "eV": {"r²SCAN+rVV10": 5.69, "rev-vdW-DF2": 5.72, "RPBE": 4.12}, "agreement": "The slab's 2 methods with dispersion agree on the sign, and span 0.03 eV, or 1% of r²SCAN+rVV10's value. RPBE, without dispersion, has the same sign as r²SCAN+rVV10.", "zero_point_term_to_add_eV": {"r²SCAN+rVV10": -0.04}}, {"quantity": "reaction energy before anything leaves", "definition": "The energy of the path's end less that of the surface before the step. The path's end may not be the adsorbed product's lowest form.", "eV": {"r²SCAN+rVV10": 1.07, "rev-vdW-DF2": 1.0, "RPBE": 0.92}, "agreement": "The slab's 2 methods with dispersion agree on the sign, and span 0.07 eV, or 7% of r²SCAN+rVV10's value. RPBE, without dispersion, has the same sign as r²SCAN+rVV10.", "zero_point_term_to_add_eV": {"r²SCAN+rVV10": -0.01}}, {"quantity": "desorption energy of what leaves", "definition": "The energy of the products apart less that of the path's end. It includes the surface's relaxation afterwards, and no barrier to it was searched for. The path's end may not be the adsorbed product's lowest form.", "eV": {"r²SCAN+rVV10": 4.62, "rev-vdW-DF2": 4.72, "RPBE": 3.2}, "agreement": "The slab's 2 methods with dispersion agree on the sign, and span 0.10 eV, or 2% of r²SCAN+rVV10's value. RPBE, without dispersion, has the same sign as r²SCAN+rVV10.", "zero_point_term_to_add_eV": {"r²SCAN+rVV10": -0.03}}, {"quantity": "reaction energy to the lowest adsorbed product found", "definition": "The energy of the lowest adsorbed product of a separate search, to which no path was calculated, less that of the surface before the step. In it the adatom is on 1 terrace atom, and has F at 2.08 Å (on 1 terrace atom), F at 2.08 Å (on 1 terrace atom), F at 2.08 Å (on 1 terrace atom) and F at 2.08 Å (on 1 terrace atom).", "eV": {"r²SCAN+rVV10": 0.48, "rev-vdW-DF2": 0.54, "RPBE": 0.62}, "agreement": "The slab's 2 methods with dispersion agree on the sign, and span 0.06 eV, or 13% of r²SCAN+rVV10's value. RPBE, without dispersion, has the same sign as r²SCAN+rVV10."}, {"quantity": "desorption energy from the lowest adsorbed product found", "definition": "The energy of the products apart less that of this adsorbed product. No barrier to it was searched for.", "eV": {"r²SCAN+rVV10": 5.21, "rev-vdW-DF2": 5.17, "RPBE": 3.49}, "agreement": "The slab's 2 methods with dispersion agree on the sign, and span 0.04 eV, or 1% of r²SCAN+rVV10's value. RPBE, without dispersion, has the same sign as r²SCAN+rVV10."}], "rate_constants": {"about": "log₁₀ of rates in s⁻¹ over one saddle at one site, by harmonic transition-state theory. Each takes its method's energies, and r²SCAN+rVV10's quantum vibrations of the atoms that the zero-point terms cover, with those under 50 cm⁻¹ raised to that. The spread is that of the methods with dispersion. It isn't the whole error, since tunnelling, other paths, anharmonic motion and the other atoms' entropy are left out. None is given where a barrier is too low for the theory, or from a molecule that the method binds by under 3kT. They haven't been checked against measurements, and aren't rates of growth or etching.", "tables": [{"of": "From the surface before the step over the saddle. The products lie above this saddle, so the whole step can be far slower.", "rates": [{"celsius": 25, "log10_per_second": {"r²SCAN+rVV10": -7.6, "rev-vdW-DF2": -6.2, "RPBE": -4.4}, "spread_in_decades": 1.4}, {"celsius": 250, "log10_per_second": {"r²SCAN+rVV10": 1.3, "rev-vdW-DF2": 2.0, "RPBE": 3.1}, "spread_in_decades": 0.7}, {"celsius": 600, "log10_per_second": {"r²SCAN+rVV10": 6.0, "rev-vdW-DF2": 6.4, "RPBE": 7.0}, "spread_in_decades": 0.4}]}, {"of": "Backwards from the path's end over the saddle.", "rates": [{"celsius": 25, "log10_per_second": {"r²SCAN+rVV10": 10.2, "rev-vdW-DF2": 10.5, "RPBE": 10.8}, "spread_in_decades": 0.3}, {"celsius": 250, "log10_per_second": {"r²SCAN+rVV10": 11.3, "rev-vdW-DF2": 11.5, "RPBE": 11.6}, "spread_in_decades": 0.2}, {"celsius": 600, "log10_per_second": {"r²SCAN+rVV10": 11.9, "rev-vdW-DF2": 12.0, "RPBE": 12.1}, "spread_in_decades": 0.1}]}]}, "notes": ["In rev-vdW-DF2 the atoms' moments differ much from r²SCAN+rVV10's in the surface before the step, the saddle, the path's end and the surface after the step.", "In RPBE the atoms' moments differ much from r²SCAN+rVV10's in the surface before the step, the saddle, the path's end and the surface after the step."], "states": {"about": "All of these are r²SCAN+rVV10's, unless a key names another method. An atom's number is its place in the cell, and a bonded neighbour is any atom within about 1.3 times the sum of the covalent radii, which at a saddle can be a mere contact. Energies count from the surface before the step, with any arriving gas far away. An imaginary wavenumber is from DFT's curvature along a direction that the optimiser's model gave, so its size is a lower limit. Atoms' moments are Hirshfeld's. Where a molecule has no bound empty level, its LUMO is a state of its box. A d band's centre is taken from 10 eV below the Fermi level to 5 eV above. The dipole is the whole cell's, and is positive where its positive end is on top.", "in_order": [{"state": "the surface before the step", "is": "a minimum", "energy_eV": 0.0, "lengths_Å": {"Ru65–F69": 4.1, "Al64–F69": 1.76, "Ru56–F69": 2.36}, "bonded_neighbours_Å": {"Ru56": "F69 2.36, Al59 2.50, Al61 2.53, Al48 2.54, Al62 2.59, Al46 2.60, Al64 2.81, Ru50 2.79, Ru40 2.91, Ru33 2.96, Ru54 3.11", "Al64": "F69 1.76, Ru51 2.48, Ru49 2.50, Ru33 2.55, Ru35 2.59, Ru50 2.68, Ru56 2.81, Al41 2.90, Al58 2.93, Al62 3.06", "Ru65": "F66 1.87, F67 2.06, F68 2.07, Ru49 2.34, Ru55 2.38, Al63 2.80, Al62 2.85", "F69": "Al64 1.76, Ru56 2.36"}, "bader_charges_e": {"Ru56": -1.54, "Al64": 2.13, "Ru65": 0.84, "F69": -0.84}, "moments_muB": {"cell": 0.84, "Ru56": -0.34, "Al64": 0.0, "Ru65": -0.07, "F69": -0.02}, "work_function_eV": 5.89, "d_band_centres_from_the_fermi_level_eV": {"Ru56": -1.26, "Ru65": -1.69}, "cell's_moment_by_method_muB": {"r²SCAN+rVV10": 0.8, "rev-vdW-DF2": 0.0, "RPBE": 0.0}, "dipole_e_Å": -0.59}, {"state": "the path's start", "is": "a minimum", "energy_eV": 0.18, "lengths_Å": {"Ru65–F69": 4.09, "Al64–F69": 1.76, "Ru56–F69": 3.88}, "other_bonds_since_the_reactants": "Ru51–F69 formed"}, {"state": "the saddle", "is": "a saddle", "energy_eV": 1.23, "lengths_Å": {"Ru65–F69": 2.33, "Al64–F69": 2.66, "Ru56–F69": 4.22}, "angles_deg": {"Al64–F69–Ru65": 116, "Ru56–F69–Ru65": 93}, "imaginary_wavenumber_per_cm": 142, "bonded_neighbours_Å": {"Ru56": "Al61 2.51, Al62 2.54, Al46 2.57, Al48 2.57, Al59 2.58, Al64 2.60, Ru40 2.91, Ru54 2.97, Ru33 2.99, Ru50 2.99", "Al64": "Ru50 2.50, Ru33 2.55, Ru49 2.58, Ru35 2.58, Ru51 2.59, Ru56 2.60, Al48 2.96, Al62 2.98, Al58 2.98, Al41 3.03", "Ru65": "F66 1.88, F68 2.08, F67 2.09, F69 2.33, Ru55 2.32, Ru49 2.53, Al62 2.81, Al63 2.81", "F69": "Ru49 2.09, Ru65 2.33"}, "bader_charges_e": {"Ru56": -1.88, "Al64": 1.82, "Ru65": 1.04, "F69": -0.68}, "moments_muB": {"cell": -0.12, "Ru56": -0.25, "Al64": 0.01, "Ru65": -1.01, "F69": -0.04}, "work_function_eV": 6.04, "dipole_e_Å": -0.67, "other_bonds_since_the_reactants": "Ru49–F69 formed"}, {"state": "the path's end", "is": "a minimum", "energy_eV": 1.07, "lengths_Å": {"Ru65–F69": 1.99, "Al64–F69": 3.34, "Ru56–F69": 4.79}, "bonded_neighbours_Å": {"Ru56": "Al61 2.52, Al62 2.54, Al48 2.56, Al46 2.57, Al59 2.58, Al64 2.60, Ru40 2.92, Ru33 2.96, Ru50 2.96, Ru54 2.99", "Al64": "Ru50 2.53, Ru33 2.53, Ru35 2.56, Ru49 2.57, Ru51 2.58, Ru56 2.60, Al41 2.96, Al62 2.96, Al48 2.96, Al58 3.00", "Ru65": "F66 1.89, F69 1.99, F68 2.07, F67 2.07, Ru55 2.36, Ru49 2.68, Al62 2.87, Al63 2.87", "F69": "Ru65 1.99, Ru49 2.10"}, "bader_charges_e": {"Ru56": -1.88, "Al64": 1.77, "Ru65": 1.14, "F69": -0.63}, "moments_muB": {"cell": 1.01, "Ru56": -0.24, "Al64": 0.01, "Ru65": -0.02, "F69": 0.0}, "work_function_eV": 5.59, "dipole_e_Å": -0.42, "other_bonds_since_the_reactants": "Ru49–F69 formed"}, {"state": "the surface after the step", "is": "a minimum", "bonded_neighbours_Å": {"Ru56": "Al48 2.58, Al46 2.58, Al62 2.58, Al61 2.58, Al59 2.58, Al64 2.58, Ru33 2.97, Ru40 2.97, Ru50 2.98, Ru54 2.98", "Al64": "Ru33 2.56, Ru35 2.57, Ru51 2.58, Ru50 2.58, Ru49 2.58, Ru56 2.58, Al41 2.97, Al48 2.97, Al58 2.98, Al62 2.98"}, "bader_charges_e": {"Ru56": -1.83, "Al64": 1.72}, "moments_muB": {"cell": 0.0, "Ru56": -0.3, "Al64": 0.01}, "work_function_eV": 4.83, "cell's_moment_by_method_muB": {"r²SCAN+rVV10": 0.0, "rev-vdW-DF2": 0.0, "RPBE": 0.0}, "dipole_e_Å": 0.0}, {"state": "the leaving gas", "is": "a molecule of RuF₄", "lengths_Å": {"Ru65–F69": 1.85}, "bonded_neighbours_Å": {"Ru65": "F66 1.85, F67 1.85, F68 1.85, F69 1.85", "F69": "Ru65 1.85"}, "bader_charges_e": {"Ru65": 2.17, "F69": -0.54}, "moments_muB": {"molecule": 4.0, "Ru65": 3.05, "F66": 0.24, "F67": 0.24, "F68": 0.24}, "homo_lumo_gap_eV": {"r²SCAN+rVV10": 1.55}}]}, "structures": {"about": "Positions in Å of the reacting groups and the atoms that hold them, with the vacuum along +z. The minima and saddles are r²SCAN+rVV10's. The slab is periodic in its plane, so two bonded atoms may be printed a cell apart.", "the path's start": "Ru49 2.98 4.19 12.21; Ru51 5.88 4.24 12.29; Ru55 0.00 4.19 12.28; Ru56 3.00 -0.10 12.25; Al62 1.47 1.94 12.45; Al63 1.51 6.40 12.43; Al64 4.45 2.04 12.40; Ru65 1.55 4.18 14.11; F66 1.56 4.18 15.98; F67 1.59 6.24 14.23; F68 1.52 2.13 14.24; F69 5.30 2.58 13.85", "the saddle": "Ru49 3.04 4.20 12.32; Ru51 5.93 4.21 12.28; Ru55 -0.04 4.22 12.25; Ru56 2.98 -0.07 12.27; Al62 1.50 1.99 12.39; Al63 1.52 6.40 12.44; Al64 4.47 2.07 12.30; Ru65 1.29 4.18 14.15; F66 0.88 4.18 15.98; F67 1.37 6.26 14.23; F68 1.29 2.10 14.17; F69 3.55 3.62 14.26", "the path's end": "Ru49 3.01 4.21 12.36; Ru51 5.96 4.21 12.28; Ru55 -0.01 4.21 12.20; Ru56 2.99 -0.04 12.26; Al62 1.51 2.01 12.48; Al63 1.51 6.41 12.48; Al64 4.47 2.10 12.26; Ru65 1.12 4.21 14.27; F66 -0.46 4.21 15.31; F67 1.24 6.28 14.28; F68 1.24 2.14 14.28; F69 3.10 4.21 14.46"}, "notes_on_the_results": {"doubts": ["In r²SCAN+rVV10 this slab is slightly lower with weak magnetic moments, which may be an artefact of the functional.", "The program warned of the electronic state or energy of the path's end (unconfirmed state).", "The program warned of the electronic state or energy of the surface after the step (unconfirmed state)."]}, "run_times": ["search for an adatom's site with the learned potential PET-MAD and D3(BJ), 2 runs (69 atoms): 567 to 591 s each on 16 vCPUs (AMD EPYC).", "r²SCAN+rVV10 relaxation, with the learned potential PET-MAD choosing the steps, 9 runs (64 to 69 atoms): 200 to 2,371 s each on 16 vCPUs (AMD EPYC 9755, Intel Xeon, Intel Xeon 6975P-C, Intel Xeon Platinum 8488C).", "r²SCAN+rVV10 single point, with a search for lower electronic states, 11 runs (64 to 69 atoms): 919 to 3,049 s each on 16 vCPUs (AMD EPYC, Intel Xeon, Intel Xeon 6975P-C).", "r²SCAN+rVV10 relaxations of a molecule in the DFT code, from several shapes and spins (5 atoms): 1,637 s on 8 vCPUs (AMD EPYC).", "search for the step's paths with the learned potential PET-MAD and D3(BJ) (69 atoms): 1,312 s on 16 vCPUs (Intel Xeon).", "starts for a second search with the learned potential PET-MAD and D3(BJ) (69 atoms): 457 s on 8 vCPUs (AMD EPYC).", "searches for saddles and their ends with a learned potential, and not DFT, 8 runs (69 atoms): 23 to 201 s each on one shared H100.", "single points on a second search's paths with the learned potential PET-MAD and D3(BJ) (69 atoms): 34 s on 4 vCPUs (Intel Xeon).", "r²SCAN+rVV10 search for saddles and their ends in the DFT code, with the learned potential PET-MAD choosing the steps (69 atoms): 4,419 s on 16 vCPUs (AMD EPYC).", "r²SCAN+rVV10 relaxation of a molecule in the DFT code, with the learned potential PET-MAD choosing the steps, 2 runs (5 atoms): 95 to 339 s each on 8 vCPUs (AMD EPYC, Intel Xeon).", "r²SCAN+rVV10 single point of a molecule in the DFT code, with a search for lower electronic states, 2 runs (5 atoms): 27 to 128 s each on 8 vCPUs (AMD EPYC, Intel Xeon).", "rev-vdW-DF2 single point of a molecule in the DFT code, with a search for lower electronic states (5 atoms): 34 s on 8 vCPUs (AMD EPYC).", "RPBE single point of a molecule in the DFT code, with a search for lower electronic states (5 atoms): 21 s on 8 vCPUs (AMD EPYC).", "rev-vdW-DF2 single point, with a search for lower electronic states, 2 runs (69 atoms): 490 to 548 s each on 16 vCPUs (Intel Xeon).", "RPBE single point, with a search for lower electronic states, 2 runs (69 atoms): 175 to 351 s each on 16 vCPUs (AMD EPYC).", "rev-vdW-DF2 single points on 3 structures in the DFT code, with a search for lower electronic states (69 atoms): 1,683 s on 16 vCPUs (Intel Xeon).", "RPBE single points on 3 structures in the DFT code, with a search for lower electronic states (69 atoms): 1,623 s on 16 vCPUs (Intel Xeon).", "r²SCAN+rVV10 force constants by finite differences in the DFT code, 4 runs (64 to 69 atoms): 1,205 to 5,960 s each on 16 vCPUs (AMD EPYC, Intel Xeon).", "r²SCAN+rVV10 force constants by finite differences in the DFT code (5 atoms): 319 s on 8 vCPUs (AMD EPYC).", "search for paths from an adatom's other sides with the learned potential PET-MAD and D3(BJ) (69 atoms): 1,001 s on 16 vCPUs (AMD EPYC).", "relaxations with a learned potential, and not DFT (69 atoms): 1 s on one shared H100.", "r²SCAN+rVV10 rough relaxation of a proposed saddle across its mode in the DFT code, with the learned potential PET-MAD choosing the steps, 4 runs (69 atoms): 688 to 1,850 s each on 16 vCPUs (AMD EPYC 9755, Intel Xeon 6975P-C).", "r²SCAN+rVV10 rough relaxation of a proposed minimum in the DFT code, with the learned potential PET-MAD choosing the steps, 2 runs (69 atoms): 931 to 1,773 s each on 16 vCPUs (AMD EPYC 9755)."]}